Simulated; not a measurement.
{"formula": "PtAg15", "space_group": "P-6m2", "property": "Bader charges", "method": {"name": "r²SCAN, with Bader's analysis of the density", "program": "our DFT code", "known_error": "In our tests on over 100 crystals, our DFT code's and VASP's mean charges of an element differed by 0.01 e in the median, and by about 0.3 e at most, in perchlorates, where our DFT code's match a calculation with all the electrons."}, "notes": ["Sites are numbered by element in the order of the structure's list, and are given only where an element's atoms differ by 0.05 e or more.", "A Bader charge is not an oxidation state: in a salt it's usually smaller, and in an alloy it also counts how the atoms share the space.", "Our own script averages the atoms' charges, and gives any maximum of the density on a bond between two like atoms of a non-metal or metalloid to those atoms.", "Electrons between the atoms, as in an electride, count as an atom's unless the density has a maximum there.", "The values leave out spin–orbit coupling."], "values": {"mean_charges_e": {"Pt": -0.53, "Ag": 0.04}, "charges_of_unlike_sites_e": {"Ag1": 0.01, "Ag2": 0.02, "Ag3": 0.08, "Ag4": 0.0, "Ag5": 0.04}, "mean_basin_volumes_Å3": {"Pt": 20.0, "Ag": 16.9}}, "structure": {"cell": {"a": 5.776, "c": 9.49}, "sites": [["Pt", "1a", 0, 0, 0], ["Ag", "1b", 0, 0, 0.5], ["Ag", "2h", "1/3", "2/3", 0.252], ["Ag", "3j", 0.4994, 0.5006, 0], ["Ag", "3k", 0.5008, 0.4992, 0.5], ["Ag", "6n", 0.8343, 0.1657, 0.2479]], "relaxed_in": "r²SCAN", "starting_structure": "a calculated one from the Alexandria database"}, "ground_state": {"method": "r²SCAN", "program": "our DFT code", "energy_above_hull_meV_per_atom": 7, "magnetic_order": "none"}, "run_times": {"this_property": ["Our DFT code, r²SCAN single point with Bader charges (16 atoms, 1,008 k-points): 42 s on 16 vCPUs (Intel Xeon)."]}}